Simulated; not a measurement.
{"formula": "Nb5Al2C3", "space_group": "R-3m", "property": "electron–phonon coupling and superconductivity", "method": {"name": "Harmonic phonons and their coupling to the electrons by linear response in r²SCAN, without spin–orbit coupling, and then the isotropic Eliashberg equations, with an assumed μ* of 0.13, the conventional value (arXiv:cond-mat/9604124), which we take at the phonons' root mean square energy", "program": "dft", "known_error": "In our tests on 39 superconductors it gave 0.3 to 5.5 times the measured transition temperature, and typically 1.3 times, on 20 its λ was typically 1.5 times the value inferred from experiment, and a few metals that hardly superconduct, or don't, got transitions of up to 12 K."}, "notes": ["The mesh of phonons stands for a supercell 12 Å wide. The electrons' smearing of 0.4 eV, with which the phonons were calculated, can hide a weak charge-density wave. For the sums over the Fermi surface, the phonons and their coupling were interpolated onto a much denser mesh.", "A transition temperature of zero means that none was found down to 0.1 K.", "Our own script gets the gap at 0 K, which is Δ and not 2Δ, from the isotropic transition by Mitrović's fit, the coherence length from that gap, and the penetration depth from λ and the plasma energy, as means over directions for a crystal without defects."], "caution": "Some of these results are doubtful; see the notes after them.", "values": {"electron_phonon_coupling_lambda": 0.35, "lambda_by_the_element_that_moves": {"Nb": 0.21, "Al": 0.06, "C": 0.09}, "three_lowest_branches_share_of_lambda_percent": 20, "most_strongly_coupled_share_of_the_zone_that_gives_half_of_lambda_percent": 37, "superconducting_temperature_K": 0.18, "superconducting_temperature_at_other_mu_star_K": {"0.10": 0.56, "0.16": 0}, "superconducting_temperature_anisotropic_K": 0.77, "superconducting_temperature_by_mcmillans_formula_K": 0.21, "superconducting_temperature_by_allen_and_dynes_formula_K": 0.22, "superconducting_gap_meV": 0.027, "london_penetration_depth_nm": 69, "coherence_length_nm": 2500, "sommerfeld_coefficient_with_phonon_enhancement_mJ_per_K2_per_mol_of_formula_units": 9.4, "states_of_both_spins_at_fermi_level_per_eV_per_atom": 0.29, "plasma_energy_eV": 3.3, "root_mean_square_fermi_speed_1e6_m_per_s": 0.45, "coupling_weighted_logarithmic_mean_phonon_energy_meV": 30, "coupling_weighted_root_mean_square_phonon_energy_meV": 43, "lambda_times_mean_square_phonon_energy_meV2": 650, "phonon_energy_below_which_half_of_lambda_lies_meV": 25, "highest_phonon_energy_meV": 82}, "structure": {"cell": {"a": 3.11, "c": 49.724}, "sites": [["Nb", "3a", 0, 0, 0], ["Nb", "6c", 0, 0, 0.1917], ["Nb", "6c", 0, 0, 0.2817], ["Al", "6c", 0, 0, 0.0966], ["C", "3b", 0, 0, 0.5], ["C", "6c", 0, 0, 0.3599]], "relaxed_in": "r²SCAN", "starting_structure": "a calculated one, made by putting other elements into a structure from the Materials Project or the Crystallography Open Database and relaxing it with the learned potential PET-OMat"}, "ground_state": {"method": "r²SCAN", "program": "dft", "energy_above_hull_meV_per_atom": 1, "magnetic_order": "none"}, "notes_on_the_results": {"notes": ["The anisotropic transition temperature is from equations that let the gap vary over the Fermi surface, and follow the density of states away from the Fermi level. At a quarter of that temperature, the middle 90% of the states at the Fermi level have gaps of 0.006 to 0.137 meV, a spread of 201% of their mean. With a transition under 1 K, that spread is unsure, and isn't among the values.", "With an eighth of the points on the mesh for the Fermi surface, λ comes out 1% lower, and the transition within 0.1 K. The full mesh's density of states is within 3% of the converged one. The phonons' own mesh wasn't refined. At q = (0, 0, 1.5) and q = (0.5, 0, 0.5) in the reciprocal axes of the cell that is given, where a distortion would double the primitive cell, the phonons are merely interpolated, so an instability there could be missed.", "A run warned that the anisotropic equations gave gaps of both signs. An assumed μ* can then stand for too little repulsion, so their transition temperature may be too high.", "The anisotropic transition temperature is over three times the isotropic one. It and the gaps' spread may rest on the coupling between a few states, which the mesh may not resolve."]}, "run_times": {"this_property": ["r²SCAN single point, 2 runs (10 atoms): 7 s (100 k-points) and 17 s (676 k-points) on 4 vCPUs (Intel Xeon).", "r²SCAN relaxation (10 atoms, 361 k-points, 4 steps): 10 s on 16 vCPUs (Intel Xeon).", "r²SCAN DFPT electron–phonon coupling with its ground state, Boltzmann resistivity and Eliashberg equations (10 atoms, 432 k-points, 16-point q-mesh, 8,192-point fine k- and q-mesh): 43 min on 60 vCPUs (Intel Xeon).", "Together these used 43 vCPU-hours."]}}